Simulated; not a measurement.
{"formula": "Zr5Si3N", "space_group": "P6_3/mcm", "property": "phonon-limited electrical resistivity", "method": {"name": "Harmonic phonons and their coupling to the electrons by linear response in r²SCAN, without spin–orbit coupling, and then the Boltzmann equation, whose result our own script scales to the converged plasma energy", "program": "dft", "known_error": "In our tests it gave 0.35 to 1.6 times the measured resistivities of 37 compounds, and typically 0.85 times."}, "notes": ["The mesh of phonons stands for a supercell 11 Å wide. The electrons' smearing of 0.4 eV, with which the phonons were calculated, can hide a weak charge-density wave. For the sums over the Fermi surface, the phonons and their coupling were interpolated onto a much denser mesh.", "The resistivity that is given without an axis is the inverse of the conductivity's mean over directions, the mean free path is a mean too, and the plasma energy a root mean square.", "In our tests on 20 superconductors, λ in r²SCAN was typically 1.5 times the value inferred from experiment."], "caution": "Some of these results are doubtful; see the notes after them.", "values": {"resistivity_300K_microohm_cm": 72, "resistivity_by_axis_300K_microohm_cm": {"a": 110, "c": 44}, "resistivity_rise_300K_percent_per_K": 0.37, "resistivity_77K_microohm_cm": 12, "resistivity_of_8nm_wire_along_best_of_three_axes_300K_microohm_cm": 55, "current_weighted_mean_free_path_300K_nm": 3.9, "drude_lifetime_300K_fs": 9.6, "electronic_thermal_conductivity_by_wiedemann_franz_300K_W_per_m_K": 10, "plasma_energy_eV": 2.7, "plasma_energy_by_axis_eV": {"a": 2.2, "c": 3.4}, "root_mean_square_fermi_speed_1e6_m_per_s": 0.38, "states_of_both_spins_at_fermi_level_per_eV_per_atom": 0.32, "electron_phonon_coupling_lambda": 0.45, "transport_electron_phonon_coupling": 0.45, "phonon_energy_below_which_half_of_the_transport_coupling_lies_meV": 16, "phonon_energy_below_which_half_of_the_resistivity_at_77K_lies_meV": 9.7}, "structure": {"cell": {"a": 7.92, "c": 5.613}, "sites": [["Zr", "4d", "1/3", "2/3", 0], ["Zr", "6g", 0.2335, 0, 0.25], ["Si", "6g", 0.5945, 0, 0.25], ["N", "2b", 0, 0, 0]], "relaxed_in": "r²SCAN", "starting_structure": "a calculated one from the Materials Project"}, "ground_state": {"method": "r²SCAN", "program": "dft", "energy_above_hull_meV_per_atom": 0, "magnetic_order": "none"}, "notes_on_the_results": {"notes": ["The density of states is averaged over much less than 0.1 eV, and a mean over that range differs from it.", "In μΩ cm, the resistivity is 1207 times the transport coupling, λ_tr, over the square of the plasma energy in eV, times 0.95 for how fully 300 K excites the phonons, and times 0.98 for the rest: the current favours the states that scatter least, and the bands change within kT of the Fermi level. The rise with temperature and the value at 77 K are by Ziman's formula, which at 77 K lay 10 to 80% above the full Boltzmann equation in our tests.", "The wire is a square one along c, the best of three directions at right angles, whose walls scatter every electron diffusely. Wires in other directions may differ: in our two tests on cubic metals, they gave up to 7% more in NiAl, and about twice as much in ReO₃.", "The mean free path isn't scaled to the converged plasma energy, and its convergence with the mesh for the Fermi surface wasn't checked. With an eighth of the points on the mesh for the Fermi surface, the resistivity comes out within 1%, and the wire's differs by 1%. The full mesh's density of states is within 3% of the converged one. The phonons' own mesh wasn't refined."]}, "run_times": {"this_property": ["r²SCAN single point (18 atoms, 36 k-points): 7 s on 4 vCPUs (Intel Xeon).", "r²SCAN single point (18 atoms, 441 k-points): 5 s on 16 vCPUs (AMD EPYC).", "r²SCAN relaxation (18 atoms, 175 k-points, 2 steps): 7 s on 16 vCPUs (Intel Xeon).", "r²SCAN DFPT electron–phonon coupling with its ground state, Boltzmann resistivity and Eliashberg equations (18 atoms, 6×6×6 k-mesh, 2×2×2 q-mesh, 16×16×16 fine k- and q-mesh): 34 min on 60 vCPUs (Intel Xeon).", "Together these used 34 vCPU-hours."]}}